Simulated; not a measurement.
{"guest": "S", "face": "Ir(211)", "about": "S in place of Ir, from the face inwards. That bears on whether it gathers at the face of a growing film of Ir, or is buried in it. The face was cut from the crystal with a = 3.86 Å. It has (111) terraces three atoms wide, between (100) steps.", "method": "Plane-wave PAW DFT in VASP 6.6.1, with its usual datasets at 450 eV. rev-vdW-DF2 made the structures, from the proposals of the learned potential PET-MAD. RPBE, BEEF-vdW and r²SCAN+rVV10 are single points on those, with all lengths scaled to each one's own lattice. The face is an ideal one, in a small cell with no other defect, and energies are electronic unless they say otherwise. The slab is Ir56, 10.1 Å thick with its lowest 16 atoms held, in a cell of 0.73 nm² by 23.7 Å. Its k-mesh is 3×3 for structures and 4×4 shifted for energies, which are extrapolated from a Gaussian smearing of 0.2 eV, and have a dipole correction. The slab's runs have no spin, and each state was tested for a magnet from one start in rev-vdW-DF2. Against rev-vdW-DF2's, lengths are +0.7% in RPBE, +0.6% in BEEF-vdW, -0.4% in r²SCAN+rVV10. The guest is counted from H2S less H2, in the gas, and the atom that it replaces from solid Ir.", "search": "One Ir atom was replaced in each of 4 of its planes. At each site, PET-MAD relaxed 32 starts up to 1.5 Å off the site, and DFT the lowest one or two that stayed within 2.4 Å of it and left the other atoms on theirs. Any structure in which whole planes of the film had slid was set aside, even if lower, since these values are for the unfaulted film. The guest may be lower between the atoms, on top of the face, or where a neighbour has filled the site, none of which is sought here, and nor is any barrier.", "known_errors": ["Our check against measurements, mostly quoted ones, had only lone atoms in pure metals, with no halogen and only two on a lattice site. It added the interstitials' zero-point energies. For the deepest H's energy against the enthalpy of solution in the bulk, in 14 cases (H), rev-vdW-DF2 was off by a mean 0.11 eV (24% of their mean size), and by 21% in the changes between them, which met our mark. The first figure is 42% in RPBE, 52% in BEEF-vdW and 23% in r²SCAN+rVV10. For the face's state against the deepest, beside the enthalpy of segregation, in 15 cases (C, S, Si and H), rev-vdW-DF2 was off by a mean 0.29 eV (23% of their mean size), and by 56% in the changes between them, which missed our mark. The first figure is 25% in RPBE, 25% in BEEF-vdW and 30% in r²SCAN+rVV10. Those on a lattice site were off by 0.70 eV (50%) and 0.75 eV (79%), against measurements that we had marked beforehand as weak.", "In random samples, the differences between a case's states and tops moved by a mean 0.01 eV (1% of their mean size) and at most 0.10 eV, in 174 cases, with two more k-points each way in rev-vdW-DF2. Lone atoms' formation energies then moved by a mean 0.01 eV (1% of their mean size) and at most 0.14 eV, in 171 cases. The Bader charges' grid wasn't tested.", "Our DFT code, a second code with its own datasets, differed on the energies between states and tops by a mean 0.02 eV (1% of their mean size) and at most 0.14 eV, in 122 cases, and in r²SCAN+rVV10 by a mean 0.02 eV (1% of their mean size) and at most 0.15 eV, in 122 cases. It didn't repeat the formation energies.", "On lattice sites, a larger slab moved those differences in rev-vdW-DF2 by a mean 0.11 eV (13% of their mean size) and at most 0.53 eV, in 18 cases, and the formation energies by a mean 0.09 eV (5% of their mean size) and at most 0.59 eV, in 20 cases.", "Between the atoms, a larger slab moved those differences in rev-vdW-DF2 by a mean 0.08 eV (4% of their mean size) and at most 0.37 eV, in 9 cases, and the formation energies by a mean 0.05 eV (4% of their mean size) and at most 0.20 eV, in 9 cases.", "With three times the starts, on the same potential, 1 of 119 states and 1 of 15 tops were new or over 0.05 eV lower."], "sites": [{"site_under_the_outermost_atoms_Å": 0.0, "the_guest_lies": "beside or over the vacancy, rather than in it", "formation_energy_eV": {"rev-vdW-DF2": -1.78, "RPBE": -1.21, "BEEF-vdW": -1.54, "r²SCAN+rVV10": -1.82, "range": "0.61 eV, 38% of their mean size", "signs": "agree"}, "energy_over_that_at_4.6_Å_eV": {"rev-vdW-DF2": -4.18, "RPBE": -4.14, "BEEF-vdW": -4.1, "r²SCAN+rVV10": -4.53, "range": "0.43 eV, 10% of their mean size", "signs": "agree"}, "in_rev-vdW-DF2": {"move_off_the_site_Å": 2.36, "height_over_the_clean_face's_outermost_atoms_Å": 0.48, "nearest_neighbours_Å": {"Ir": [2.32, 2.36, 2.37]}, "bader_charge_e": -0.22, "largest_move_of_a_film_atom_Å": 0.08, "it_and_its_neighbours_Å": "S 0.00 0.00 0.48; Ir -2.27 0.10 0.00; Ir -0.45 -1.38 -1.38; Ir 1.23 0.79 -1.38"}}, {"site_under_the_outermost_atoms_Å": 0.7, "the_guest_lies": "beside or over the vacancy, rather than in it", "formation_energy_eV": {"rev-vdW-DF2": -0.33, "RPBE": 0.13, "BEEF-vdW": -0.22, "r²SCAN+rVV10": -0.32, "range": "0.46 eV, 184% of their mean size", "signs": "differ"}, "energy_over_that_at_4.6_Å_eV": {"rev-vdW-DF2": -2.73, "RPBE": -2.8, "BEEF-vdW": -2.79, "r²SCAN+rVV10": -3.03, "range": "0.30 eV, 11% of their mean size", "signs": "agree"}, "in_rev-vdW-DF2": {"move_off_the_site_Å": 2.08, "height_over_the_clean_face's_outermost_atoms_Å": 0.55, "nearest_neighbours_Å": {"Ir": [2.24, 2.27]}, "bader_charge_e": -0.18, "largest_move_of_a_film_atom_Å": 0.12, "it_and_its_neighbours_Å": "S 0.00 0.00 0.55; Ir 1.84 0.44 -0.65; Ir -0.83 0.80 -1.40"}}, {"site_under_the_outermost_atoms_Å": 2.2, "the_guest_lies": "in the site", "formation_energy_eV": {"rev-vdW-DF2": 1.83, "RPBE": 2.35, "BEEF-vdW": 2.0, "r²SCAN+rVV10": 2.05, "range": "0.52 eV, 25% of their mean size", "signs": "agree"}, "energy_over_that_at_4.6_Å_eV": {"rev-vdW-DF2": -0.58, "RPBE": -0.58, "BEEF-vdW": -0.56, "r²SCAN+rVV10": -0.66, "range": "0.10 eV, 17% of their mean size", "signs": "agree"}, "in_rev-vdW-DF2": {"move_off_the_site_Å": 0.68, "height_over_the_clean_face's_outermost_atoms_Å": -1.87, "nearest_neighbours_Å": {"Ir": [2.25, 2.34, 2.34, 2.47, 2.47]}, "bader_charge_e": -0.02, "largest_move_of_a_film_atom_Å": 0.2, "it_and_its_neighbours_Å": "S 0.00 0.00 -1.87; Ir -1.42 1.16 -0.57; Ir -0.45 -1.42 -0.07; Ir 1.30 0.72 -0.06; Ir -2.17 0.00 -3.04; Ir -0.44 2.13 -3.04"}}, {"site_under_the_outermost_atoms_Å": 4.6, "the_guest_lies": "in the site", "formation_energy_eV": {"rev-vdW-DF2": 2.4, "RPBE": 2.93, "BEEF-vdW": 2.57, "r²SCAN+rVV10": 2.71, "range": "0.53 eV, 20% of their mean size", "signs": "agree"}, "in_rev-vdW-DF2": {"move_off_the_site_Å": 0.54, "height_over_the_clean_face's_outermost_atoms_Å": -5.07, "nearest_neighbours_Å": {"Ir": [2.35, 2.35, 2.43, 2.44, 2.72, 2.84, 2.84]}, "bader_charge_e": -0.13, "largest_move_of_a_film_atom_Å": 0.07, "it_and_its_neighbours_Å": "S 0.00 0.00 -5.07; Ir 1.09 0.90 -6.94; Ir -0.67 -1.25 -6.94; Ir -0.67 2.32 -5.35; Ir -2.41 0.19 -5.35; Ir 1.95 -1.59 -6.11; Ir 1.97 1.98 -4.56; Ir -1.55 -2.33 -4.56"}}], "doubts": ["Some of these results are doubtful; see the notes after them."], "notes_on_the_results": {"doubts": ["The state at 0.7 Å isn't the lowest that was found. A structure with the guest over 2.4 Å from the site lies 0.97 eV lower, in rev-vdW-DF2 on the structures' mesh, and such structures weren't sought for themselves.", "The state at 2.2 Å isn't the lowest that was found. A structure with the guest over 2.4 Å from the site lies 3.09 eV lower, in rev-vdW-DF2 on the structures' mesh, and such structures weren't sought for themselves."]}, "run_times": ["rev-vdW-DF2 single points on a crystal at several volumes in VASP (1 atoms): 359 s on 16 vCPUs (AMD EPYC).", "RPBE single points on a crystal at several volumes in VASP (1 atoms): 35 s on 16 vCPUs (AMD EPYC).", "BEEF-vdW single points on a crystal at several volumes in VASP (1 atoms): 226 s on 16 vCPUs (Intel Xeon).", "r²SCAN+rVV10 single points on a crystal at several volumes in VASP (1 atoms): 80 s on 16 vCPUs (AMD EPYC).", "a search with the learned potential PET-MAD, 5 runs (56 atoms): 46 to 95 s each on 16 vCPUs (AMD EPYC).", "rev-vdW-DF2 relaxation of a slab in VASP, with the learned potential PET-MAD choosing the steps, 12 runs (56 atoms): 682 to 2,157 s each on 16 vCPUs (AMD EPYC, Intel Xeon).", "rev-vdW-DF2 single point on a slab in VASP, with Bader's charges by critic2, 7 runs (56 atoms): 443 to 1,200 s each on 16 vCPUs (AMD EPYC, Intel Xeon).", "RPBE, BEEF-vdW and r²SCAN+rVV10 single points on a slab in VASP, 5 runs (56 atoms): 2,228 to 3,038 s each on 16 vCPUs (AMD EPYC, Intel Xeon).", "rev-vdW-DF2 test for spin in VASP, 5 runs (56 atoms): 1,527 to 1,976 s each on 16 vCPUs (AMD EPYC).", "rev-vdW-DF2 relaxation of a molecule, and its single points in four functionals, in VASP, 2 runs (2 to 3 atoms): 132 to 206 s each on 16 vCPUs (AMD EPYC)."]}